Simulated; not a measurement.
{"formula": "FeNi3", "space_group": "Pmmn", "property": "electric field gradients and quadrupole couplings", "method": {"name": "r²SCAN", "program": "our DFT code", "known_error": "In our tests on 74 crystals, none a known magnet or with a U, 83 quadrupole couplings lay typically 10% from the measured ones, but small ones can be far off, and in four salts with nearly degenerate d orbitals Fe's Mössbauer splittings were mostly 1.6 to 3 times too large."}, "notes": ["The gradients are for atoms at rest. Vzz is the tensor's principal value of largest size. A coupling is the size of eQVzz/h, for the isotope's tabulated quadrupole moment Q (Stone, IAEA, INDC(NDS)-0833, 2021). A site's number counts its element's sites in the structure's order.", "The gradients are those of the magnetic state, whose order, uneven filling of the orbitals or slight distortion can give a site a gradient or an asymmetry that the structure's symmetry forbids. Where it makes a site's atoms differ, the largest is given. An NQR line leaves out the hyperfine field of that order, which would split it.", "The remaining notes are on the crystal's structure and ground state.", "r²SCAN puts the magnetic metals Cr, Fe and Co too low in energy beside many of their compounds, so one that has been made can seem unstable, most of all where that element is among its competing phases.", "r²SCAN can give a metal moments that are too large, or that the real one lacks, and can choose the wrong order."], "caution": "Some of these results are doubtful; see the notes after them.", "values": {"sites": {"Fe": {"Vzz_1e21_V_per_m2": -1.42, "asymmetry": 0.32}, "Ni1": {"Vzz_1e21_V_per_m2": -2.72, "asymmetry": 0.13, "Vzz_axis": "along c", "isotope": "61Ni", "quadrupole_coupling_size_MHz": 10.6, "highest_NQR_line_MHz": 5.34}, "Ni2": {"Vzz_1e21_V_per_m2": -1.37, "asymmetry": 0.27, "Vzz_axis": "along its bonds to Fe and Ni", "isotope": "61Ni", "quadrupole_coupling_size_MHz": 5.38, "highest_NQR_line_MHz": 2.72}}}, "structure": {"origin_choice": 2, "cell": {"a": 4.033, "b": 4.986, "c": 4.31}, "sites": [["Fe", "2a", 0.25, 0.25, 0.1676], ["Ni", "2b", 0.25, 0.75, 0.1732], ["Ni", "4e", 0.25, 0.0033, 0.668]], "relaxed_in": "r²SCAN", "starting_structure": "a calculated one from the Alexandria database"}, "ground_state": {"method": "r²SCAN", "program": "our DFT code", "energy_above_hull_meV_per_atom": 37, "magnetic_order": "ferromagnetic"}, "notes_on_the_results": {"notes": ["By Löwdin's projections, Ni1's d orbitals hold 8.81 electrons, and dxy + dx²−y² − (dxz + dyz)/2 − dz² is −0.08, with z along the axis of Vzz; Ni2's d orbitals hold 8.82 electrons, and dxy + dx²−y² − (dxz + dyz)/2 − dz² is −0.05, with z along the axis of Vzz. These counts move charge from anions to cations, so they compare only between sites with like neighbours, and to about 0.03 electron. A positive imbalance makes Vzz more positive, but uneven p orbitals, which aren't counted, often outweigh it.", "The gradient at Ni1 and Ni2 is less sure than the known error says. In our repeats of gradients over 0.3 × 10²¹ V/m² that passed our other checks, our DFT code's and VASP's sizes differed by over a quarter at 17 of 48 sites of Ni and 12 of 44 of Ir, against 4% of all others.", "At Fe, a coarser mesh of k-points may change the gradient by up to a quarter, or by 0.04 × 10²¹ V/m² where it is small.", "The remaining notes are on the crystal's structure and ground state.", "The crystal lies 37 meV per atom above another structure of this formula, a measured one (COD 9013941) in space group Pm-3m."]}, "run_times": {"this_property": ["Our DFT code, r²SCAN single point with electric field gradients, 2 runs (8 atoms, spin-polarised): 57 s (2,160 k-points) and 76 s (4,576 k-points) on 16 vCPUs (AMD EPYC).", "Our DFT code, r²SCAN single point (8 atoms, 1,008 k-points, spin-polarised): 32 s on 16 vCPUs (AMD EPYC).", "Together these used 44 vCPU-minutes."]}}